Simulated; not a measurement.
{"formula": "LuPSe4", "space_group": "P-1", "property": "relaxed structure and formation energy", "method": {"name": "r²SCAN+rVV10", "program": "dft", "known_error": "On layered crystals in our tests, it missed measured formation enthalpies by 0.08 eV per atom and volumes by 1.9% on average. Its competing phases and elements may have used any of our builds. Put on one zero, their energies agreed within 0.13 meV per atom in nine of ten, but about one magnetic run in fifty ended in another state."}, "notes": ["The hull is built from a list of measured and predicted phases of these elements, in the same method. Most of those were relaxed by a learned potential and then loosely by DFT, which in a few left the potential's cell as it was.", "A label such as Se1 counts that element's sites, in the structure's order.", "The formation energy is relative to hcp Lu (ferromagnetic in r²SCAN+rVV10, unlike the real metal; the moments lower that metal by about 25 meV per Lu atom), black P (measured enthalpies usually start from red P or else from white P, which lies higher) and trigonal Se.", "The gap in r²SCAN+rVV10 is typically 20 to 30% too narrow, by our tests."], "structure": {"cell": {"a": 6.616, "b": 6.841, "c": 7.054, "alpha": 85.11, "beta": 88.11, "gamma": 82.18}, "sites": [["Lu", "2i", 0.2062, 0.2003, 0.0643], ["P", "2i", 0.3079, 0.7656, 0.8016], ["Se", "2i", 0.0806, 0.0333, 0.7375], ["Se", "2i", 0.1127, 0.5314, 0.7671], ["Se", "2i", 0.395, 0.7741, 0.1028], ["Se", "2i", 0.422, 0.2584, 0.3814]], "relaxed_in": "r²SCAN+rVV10", "before_relaxation": {"source": "a calculated one from the Alexandria database", "space_group": "P-1", "cell": {"a": 6.689, "b": 6.937, "c": 7.928, "alpha": 87.74, "beta": 87.5, "gamma": 81.67}, "sites": [["Lu", "2i", 0.2034, 0.2019, 0.0559], ["P", "2i", 0.3129, 0.7589, 0.8215], ["Se", "2i", 0.0811, 0.0188, 0.7617], ["Se", "2i", 0.1221, 0.5213, 0.7937], ["Se", "2i", 0.3932, 0.7842, 0.0907], ["Se", "2i", 0.4124, 0.2674, 0.341]]}}, "values": {"formation_energy_eV_per_atom": -0.925, "energy_above_hull_meV_per_atom": 0, "cohesive_energy_eV_per_atom": 4.08, "band_gap_eV": 1.39, "gap_is_direct": false, "least_direct_gap_eV": 1.49, "density_g_per_cm3": 5.5, "volume_Å3_per_atom": 26.26, "magnetic_order": "none", "dimensions_of_bonding": 2, "is_polar": false, "nearest_neighbours_Å": {"P–Se": 2.17, "Lu–Se": 2.78}, "neighbours": {"Lu": "7 Se at 2.78 to 3.01 Å", "P": "4 Se (1 at 2.17, 1 at 2.22 and 2 at 2.23 Å)", "Se1": "1 P at 2.23 Å and 2 Lu at 2.85 and 2.89 Å", "Se2": "1 P at 2.22 Å and 2 Lu at 2.90 and 2.97 Å", "Se3": "1 P at 2.23 Å and 2 Lu at 2.88 and 3.01 Å", "Se4": "1 P at 2.17 Å and 1 Lu at 2.78 Å"}, "lowest_mixture_of_other_formulas": [{"formula": "Lu2Se3", "space_group": "Fddd", "share_of_atoms": 0.417, "formation_energy_eV_per_atom": -2.095, "structure_is_from": "the Materials Project"}, {"formula": "P2Se7", "space_group": "P-1", "share_of_atoms": 0.375, "formation_energy_eV_per_atom": -0.041, "structure_is_by_analogy": true}, {"formula": "P2Se3", "space_group": "P2_1/c", "share_of_atoms": 0.208, "formation_energy_eV_per_atom": -0.069, "structure_is_by_analogy": true}], "energy_above_that_mixture_meV_per_atom": -22}, "notes_on_the_results": {"notes": ["DFT reaches this structure both by itself and after a learned potential has taken the relaxation's first steps. No distortion of lower symmetry was looked for, except any that an order of spins or orbitals brings, so the crystal may be unstable against one.", "Through its 7 Se, Lu shares edges with 3 Lu and 3 P, and a corner with 1 P. Through its 4 Se, P shares edges with 3 Lu, and a corner with 1 Lu.", "The strongest bonds, judged by their lengths, form layers, and the shortest contact between those is Se–Se at 3.63 Å.", "Another structure of this formula, one built by analogy with a form of LuPS₄, in space group P2_1/c, lies 2 meV per atom below the crystal, which counts as a tie, and has nearly the same volume.", "No moments survive from a start with parallel spins.", "The band gap is indirect, from a point near k = (−0.35, 0.04, 0.13) to a point near k = (0.07, 0.01, 0.29). The least direct gap lies at a point near k = (0.08, 0.01, 0.34). Here k is in the reciprocal axes of the conventional cell."]}, "run_times": {"relaxation_and_ground_state": ["The learned potential PET-MAD, first guess at the structure, which DFT may not use (12 atoms): 16 s on 4 vCPUs (Intel Xeon).", "r²SCAN+rVV10 single point, 2 runs (12 atoms, 36 k-points, spin-polarised): 15 to 18 s each on 16 vCPUs (Intel Xeon).", "r²SCAN+rVV10 relaxation, 5 runs (12 atoms): from 12 s (36 k-points, 4 steps) to 30 s (36 k-points, 10 steps) on 16 vCPUs (Intel Xeon), summing to 90 s.", "r²SCAN+rVV10 single point with band energies, 3 runs (12 atoms, 36 k-points): from 15 s (bands at 74 k-points) to 26 s (bands at 131 k-points) on 16 vCPUs (Intel Xeon), summing to 56 s.", "Together these used 49 vCPU-minutes."]}}